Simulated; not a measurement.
{"formula": "Mg5PtAu4", "space_group": "P4/mmm", "property": "orbital make-up of the electronic states", "method": {"name": "r²SCAN, with Löwdin's projections of the states", "program": "our DFT code", "known_error": "In our tests on 61 crystals, our DFT code and VASP agreed within 0.05 eV on a centre and 1 point on a share nine times in ten, but another choice of orbitals often changes a share by 10 to 60% of itself, and typically moves a centre by 0.1 eV, or by 0.3 for an early metal's d and 0.7 for a metal's p."}, "notes": ["Our DFT code projects the states on free atoms' orbitals, made orthogonal by Löwdin's method, and our own script averages over energy, so counts and shares are approximate.", "A shell's centre is the mean energy of the middle 80% of its filled states, over all its element's atoms, and its marks are the means around their 10% and 90% points. Its count includes its share of the bonds, so a formally empty shell has one too.", "Energies are from the Fermi level, and states are counted down to −12 eV. A shell may have gaps between its marks, so its centre is a mean and needn't be a level. Weight in a distant band can pull a mark far out, and the centre too.", "Densities of states are of both spins, and are converged to about 5%, except beside narrow peaks and in dips. Those at the Fermi level are averaged over about 0.1 eV, so beside a steep edge they take in its tail.", "These states are calculated without spin–orbit coupling, which would split Au 5d and Pt 5d."], "caution": "Some of these results are doubtful; see the notes after them.", "structure": {"cell": {"a": 3.225, "c": 16.425}, "sites": [["Mg", "1a", 0, 0, 0], ["Mg", "2g", 0, 0, 0.2039], ["Mg", "2g", 0, 0, 0.4076], ["Pt", "1d", 0.5, 0.5, 0.5], ["Au", "2h", 0.5, 0.5, 0.1018], ["Au", "2h", 0.5, 0.5, 0.3056]], "relaxed_in": "r²SCAN", "starting_structure": "a calculated one from the Alexandria database"}, "values": {"filled_shells": {"Pt 5d": {"electrons_per_atom": 9.4, "centre_eV": -3.24, "lower_mark_eV": -4.8, "upper_mark_eV": -2.0}, "Au 5d": {"electrons_per_atom": 9.8, "centre_eV": -5.09, "lower_mark_eV": -6.1, "upper_mark_eV": -3.9}}, "states_at_the_fermi_level_per_eV_per_atom": 0.27, "mean_states_per_eV_per_atom_in_ranges_from_the_fermi_level": {"−1.5 to 0 eV": 0.27, "−0.3 to 0 eV": 0.29, "0 to 0.3 eV": 0.27, "0 to 1.5 eV": 0.26}, "shares_at_the_fermi_level_percent": {"Pt 5d": 9, "Au 5d": 7, "the rest": 84}, "states_at_the_fermi_level_per_eV_per_atom_of_its_element": {"Pt 5d": 0.25, "Au 5d": 0.046}}, "ground_state": {"method": "r²SCAN", "program": "our DFT code", "energy_above_hull_meV_per_atom": 6, "magnetic_order": "none"}, "notes_on_the_results": {"notes": ["Within 1.5 eV of the Fermi level the density of states, per eV and atom and averaged over about 0.1 eV, is highest (0.30) at −0.25 eV. Within 1.5 eV of the Fermi level it is lowest (0.25) at the upper end of that range.", "The rest of the states lies in shells that aren't named, such as most elements' outer s, or in no orbital, as between the atoms. At the Fermi level it is so large that the named shells are a poor description. Most metals' empty p shells aren't projected on, so their neighbours' counts and shares take in part of that weight."]}, "run_times": {"this_property": ["Our DFT code, r²SCAN single point with density of states (10 atoms, 363 k-points, 1,600-point k-mesh for the density of states): 16 s on 16 vCPUs (AMD EPYC)."]}}